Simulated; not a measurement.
{"formula": "PrOs4B4", "space_group": "P4_2/n", "property": "surface energy and work function", "of": {"face": "(1 0 0)", "termination": "half a plane of Pr, with Os at 0.81 Å beneath it as cut"}, "method": {"name": "r²SCAN on a slab", "program": "our DFT code", "known_error": "In our r²SCAN tests, work functions were 0.2 eV too low on average and up to 0.7 (37 faces of 16 crystals), and five elements' mean surface energies within 21% of measurement; compounds' are untested."}, "notes": ["The surface stress is rough: in our test on one face of a metal, it went from 0.8 to 1.9 N/m with the mesh and the thickness.", "The cut leaves half of one plane on each side, and a face that ends in a whole plane can have very different values.", "The slab is bare and stoichiometric. A learned potential (PET-OMat) chose its cut and starting positions, from which r²SCAN relaxed it. A reconstruction may have been missed, and no other thickness was tried.", "The values leave out spin–orbit coupling.", "The remaining notes are on the crystal's structure and ground state.", "Pr is calculated as trivalent, with its 4f electrons held in the core, so their moment and levels are left out. Its PAW file is pslibrary's, regenerated with an added f projector that was set by agreement with VASP.", "The ground state's values with spin–orbit coupling are our DFT code's without it, plus the changes that VASP finds in r²SCAN, since our DFT code can't add it with our PAW files that hold 4f electrons in the core."], "structure": {"origin_choice": 2, "cell": {"a": 7.613, "c": 3.986}, "sites": [["Pr", "2a", 0.25, 0.25, 0.25], ["Os", "8g", 0.1044, 0.6442, 0.1395], ["B", "8g", 0.0314, 0.9145, 0.1406]], "relaxed_in": "r²SCAN", "starting_structure": "a calculated one from the Materials Project", "slab": {"atoms": 72, "thickness_A": 15.2, "surface_cell": {"a": 7.61, "b": 7.97, "gamma": 90.0}}}, "values": {"surface_energy_J_per_m2": 2.46, "work_function_eV": 3.49, "tensile_surface_stress_averaged_over_directions_N_per_m": 0.5, "outer_atoms_move_out_from_slab_middle_A": {"Pr": -0.23}}, "ground_state": {"method": "r²SCAN", "program": "our DFT code", "energy_above_hull_meV_per_atom": 0, "magnetic_order_without_4f_moments": "none"}, "notes_on_the_results": {"notes": ["The cut breaks 19.8 Os–Os (2.74 to 2.78 Å), 13.2 Pr–B (2.93 to 3.08 Å), 13.2 Pr–Os (3.22 to 3.23 Å) and 6.6 Os–B (2.13 Å) bonds per nm², besides 6.6 Pr–B (3.47 Å) contacts, for the two new faces together.", "Another cut of this face gives 2.46 J/m²."]}, "run_times": {"this_property": ["The learned potential PET-OMat, first guess at the structure, which DFT may not use (18 atoms): 6 s on 4 vCPUs (Intel Xeon).", "The learned potential PET-OMat, screening and relaxations of candidate slabs, 3 runs (at most 112 atoms): from 89 s (1 face) to 7.3 min (13 faces) on 16 vCPUs, summing to 11 min.", "Our DFT code, r²SCAN relaxation in a fixed cell, 5 runs (cell with vacuum): from 76 s (54 atoms, 25 k-points, 8 steps) to 2.2 min (72 atoms, 25 k-points, 7 steps) on 16 vCPUs (Intel Xeon), summing to 8.8 min.", "Our DFT code, r²SCAN single point, 10 runs: from 19 s (18 atoms, 1,008 k-points) to 2.3 min (36 atoms, 546 k-points) on 16 vCPUs, summing to 13 min.", "Together these used 8.6 vCPU-hours.", "These runs were for 5 cuts of its faces together."]}}